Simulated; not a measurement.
{"formula": "K2CrO4", "space_group": "Pnma", "property": "relaxed structure and ground state", "method": {"name": "vdW-DF2", "program": "VASP 6.6.1", "in_general": "The crystal is relaxed with density functional theory in VASP, a plane-wave PAW code, using vdW-DF2, a nonlocal van der Waals functional, with spin. DFT starts from a learned potential's guess (PET-MAD or PET-OMat) where that lies near the starting structure, and from the starting structure too where the guess goes far. A few collinear magnetic orders are tried wherever a moment survives, and the relaxation keeps the starting symmetry unless such an order lowers it. All this is at 0 K, for perfectly ordered crystals, without zero-point energy, spin–orbit coupling or a Hubbard U. VASP gives the energies, forces and stresses, and our own optimiser moves the atoms and the cell, with the stress corrected for the finite cutoff."}, "structure": {"cell": {"a": 7.731, "b": 6.015, "c": 10.515}, "sites": [["K", "4c", 0.0097, 0.25, 0.2006], ["K", "4c", 0.3348, 0.25, 0.9179], ["Cr", "4c", 0.2723, 0.25, 0.5797], ["O", "4c", 0.1944, 0.25, 0.4302], ["O", "4c", 0.4884, 0.25, 0.5779], ["O", "8d", 0.1994, 0.0223, 0.6548]], "relaxed_in": "vdW-DF2", "starting_structure": "a measured one from the Crystallography Open Database", "before_relaxation": {"space_group": "Pnma", "cell": {"a": 7.663, "b": 5.922, "c": 10.388}, "sites": [["K", "4c", 0.0111, 0.25, 0.1998], ["K", "4c", 0.3346, 0.25, 0.9145], ["Cr", "4c", 0.271, 0.25, 0.5794], ["O", "4c", 0.1976, 0.25, 0.43], ["O", "4c", 0.4845, 0.25, 0.58], ["O", "8d", 0.1978, 0.0233, 0.6529]]}}, "values": {"volume_Å3_per_atom": 17.46, "density_g_per_cm3": 2.64, "formation_energy_eV_per_atom": -2.35, "band_gap_eV": 2.75, "least_direct_gap_eV": 2.75, "magnetic_order": "none"}, "measured": ["Measured at an unlisted temperature: a = 7.663 Å, b = 5.922 Å and c = 10.388 Å (McGinnety, Acta Crystallographica B, 1972; COD 9007570). The relaxed volume is 3.7% larger. In the measured cell, the relaxed fractional coordinates put every atom within 0.04 Å of its measured place."], "notes_on_the_results": {"notes": ["Relaxed K₂CrO₄: space group Pnma, 28 atoms in the primitive cell, 17.46 Å³ per atom, 2.64 g/cm³", "Neighbours: K1 has 9 O at 2.76 to 3.27 Å. K2 has 10 O at 2.68 to 3.26 Å [1 more O at 3.77 Å]. Cr has 4 O (1 at 1.67 and 3 at 1.68 Å) [CrO₄ tetrahedron]. O1 has 1 Cr at 1.68 Å and 5 K (2 at 2.80, 2 at 3.02 and 1 at 3.21 Å). O2 has 1 Cr at 1.67 Å and 4 K (1 at 2.68, 1 at 2.93 and 2 at 3.27 Å). O3 has 1 Cr at 1.68 Å and 5 K at 2.76 to 3.26 Å. The shortest K–Cr distance is 3.38 Å and K–K 3.89 Å.", "Formation energy: −2.350 eV per atom, from bcc K (space group Im-3m), antiferromagnetic bcc Cr (space group Im-3m) and O₂ molecules.", "Magnetism: no moments survive from a start with parallel spins.", "Band gap (vdW-DF2): 2.75 eV, direct, at Γ."]}, "run_times": {"this_calculation": ["The learned potential PET-OMat, first guess at the structure, which DFT may not use (28 atoms): 11 s on 4 vCPUs (AMD EPYC).", "VASP, vdW-DF2 single point, 2 runs (28 atoms): 2.9 min (12 k-points, spin-polarised, light settings) and 3.0 min (54 k-points) on 32 vCPUs.", "The learned potential PET-OMat, finite-difference Hessian to precondition DFT's relaxation (28 atoms): 11 s on 4 vCPUs (AMD EPYC).", "VASP, vdW-DF2 relaxation (28 atoms, 12 k-points, 6 steps): 9.1 min on 32 vCPUs (AMD EPYC).", "VASP, vdW-DF2 single point with band energies (28 atoms, 24 k-points, bands at 72 k-points): 8.0 min on 32 vCPUs (Intel Xeon).", "Together these used 12 vCPU-hours."]}}